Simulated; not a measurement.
{"formula": "FeRh2Se4", "space_group": "C2/m", "property": "magnetic ground state among collinear orders", "method": {"name": "r²SCAN", "program": "dft", "known_error": "On insulators without a U in our tests, it told rightly whether a magnet has a net moment or is an antiferromagnet in 124 of 135, missed measured ordered moments by 0.4 μB on average, and gave an order to 9 of 22 that really have none."}, "notes": ["The moments are spins alone, and a site's is that within a sphere whose radius is about 0.4 of its atom's shortest bond.", "r²SCAN's large moments can open a gap in a chalcogenide or pnictide of Fe, Co or Ni that is really a metal, as FeSe is, though a real gap may also be over twice as wide."], "caution": "Some of these results are doubtful; see the notes after them.", "structure": {"cell": {"a": 12.927, "b": 3.718, "c": 6.472, "beta": 120.74}, "sites": [["Fe", "2a", 0, 0, 0], ["Rh", "4i", 0.2559, 0, 0.2649], ["Se", "4i", 0.1329, 0, 0.4599], ["Se", "4i", 0.3676, 0, 0.0354]], "relaxed_in": "r²SCAN", "starting_structure": "a calculated one from the Materials Project"}, "values": {"magnetic_order": "antiferromagnetic", "kind_of_order_is_decided_in_this_method": true, "net_moment_μB_per_formula_unit": 0.0, "site_moments_μB": {"Fe": [3.25, -3.25]}, "list_of_orders": [{"order": "the ground state's order (spins opposed in none of the Fe–Fe pairs at 3.73 Å, none at 6.49 Å and all at 6.65 Å)", "energy_meV_per_magnetic_atom": -50}, {"order": "spins opposed in none of the Fe–Fe pairs at 3.73 Å, all at 6.49 Å and all at 6.65 Å", "energy_meV_per_magnetic_atom": -42}, {"order": "spins opposed in all of the Fe–Fe pairs at 3.73 Å, all at 6.49 Å and half at 6.65 Å", "energy_meV_per_magnetic_atom": -40}, {"order": "spins opposed in all of the Fe–Fe pairs at 3.73 Å, none at 6.49 Å and half at 6.65 Å", "energy_meV_per_magnetic_atom": -38}, {"order": "parallel spins", "energy_meV_per_magnetic_atom": 0}]}, "ground_state": {"method": "r²SCAN", "program": "dft", "energy_above_hull_meV_per_atom": 41}, "notes_on_the_results": {"notes": ["By their coarse meshes of k-points, the list's energies can be several meV off.", "Spins are parallel out to 6.47 Å, and opposed in all of the Fe–Fe pairs at 6.66 Å and in all at 6.73 Å. The spins form alternating (100) layers, 5.6 Å apart.", "This is the lowest state found from nine collinear starts. The list's distances and energies, per Fe, are from rougher runs with fewer k-points, on the structure relaxed from parallel spins. With the two compared states relaxed and with the full k-points, this state lies 52 meV per Fe below parallel spins. The list leaves out further states, from −33 up.", "By our own fit to the orders' energies, the Fe–Fe pairs at 3.73 Å favour opposed spins, yet this order has them parallel. So a non-collinear order, which this search leaves out, may be lower."]}}